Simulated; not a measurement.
{"formula": "Sr5(PO4)3F", "space_group": "P6_3/m", "property": "refractive index and optical absorption", "method": {"name": "r²SCAN by independent particles, moved to HSE06's gap, without excitons, local fields, phonons or spin–orbit coupling", "program": "dft", "known_error": "In our tests on 54 crystals with direct gaps over 1.2 eV, it missed the refractive index measured below the gap by 3% on average, while Abbe numbers were about a quarter too high, and absorption near the edge was often only half the measured."}, "notes": ["The onsets share the error of HSE06's gap. In our tests on 19 crystals other than halides to which it gave over 6 eV, HSE06 missed the measured gap, mostly an edge of absorption, by 0.65 eV on average, and was usually too narrow.", "The remaining notes are on the crystal's structure and ground state.", "The gap in r²SCAN is typically 20 to 30% too narrow, by our tests."], "structure": {"cell": {"a": 9.725, "c": 7.299}, "sites": [["Sr", "4f", "1/3", "2/3", -0.0003], ["Sr", "6h", 0.0143, 0.2545, 0.25], ["P", "6h", 0.4001, 0.3679, 0.25], ["O", "6h", 0.1494, 0.6688, 0.25], ["O", "6h", 0.5362, 0.1197, 0.25], ["O", "12i", 0.0845, 0.3448, 0.5789], ["F", "2a", 0, 0, 0.25]], "relaxed_in": "r²SCAN", "starting_structure": "a measured one from the Crystallography Open Database"}, "values": {"refractive_index_at_long_wavelengths": 1.63, "electronic_permittivity": 2.67, "refractive_index_at_589_nm": 1.65, "birefringence_at_long_wavelengths": 0.0, "birefringence_at_589_nm": 0.0, "abbe_number": 77, "onset_of_direct_absorption_at_1_per_μm_eV": 8.13, "onset_above_band_gap_eV": 1.0, "onset_of_direct_absorption_at_10_per_μm_eV": 8.58, "direct_absorption_at_589_nm_per_μm": 0, "efficiency_of_an_ideal_solar_cell_0.5_μm_thick_by_direct_absorption_percent": 0.0}, "measured": ["Measured: refractive index 1.63 (hexagonal, single crystal, average index)."], "ground_state": {"method": "r²SCAN", "program": "dft", "energy_above_hull_meV_per_atom": 0, "magnetic_order": "none"}, "notes_on_the_results": {"notes": ["Every transition is moved up by 1.07 eV, which makes the least direct gap 7.15 eV, as in HSE06. The band gap in HSE06 is 7.13 eV, and without phonons nothing is absorbed between the two.", "The transition across r²SCAN's least direct gap, at Γ, is forbidden or nearly so: its Kane energy 2|p|²/m is under 0.01 eV. The first transition at that point whose mean Kane energy is 1 eV or more lies 1.18 eV higher.", "Direct absorption that is under 1 per μm, but can still matter in a thick piece, begins at the least direct gap of 7.15 eV.", "Some polarisation reaches 1 per μm at 8.10 eV, and at 8.26 eV all of them do, a spread of 0.16 eV. By axis, it is first reached at 8.10 eV across c and 8.26 eV along c.", "Up to 14 eV, the mean ε₂, smoothed, has a peak of 3.7 at 11.6 eV."]}, "run_times": {"this_property": ["HSE06 single point with band energies (42 atoms, 12 k-points, bands at 1 k-point): 32 s on 16 vCPUs (AMD EPYC).", "r²SCAN single point with independent-particle optics, 2 runs (42 atoms, 36 k-points): 20 s (1 k-point for the optics, 137 empty bands) and 7.4 min (186 empty bands) on 16 vCPUs (AMD EPYC).", "Together these used 2.2 vCPU-hours."]}}